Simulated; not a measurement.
{"formula": "BaYAgS3", "space_group": "C2/m", "property": "orbital make-up of the electronic states", "method": {"name": "r²SCAN+rVV10, with Löwdin's projections of the states", "program": "our DFT code", "known_error": "In our tests on 61 crystals, our DFT code and VASP agreed within 0.05 eV on a centre and 1 point on a share nine times in ten, but another choice of orbitals often changes a share by 10 to 60% of itself, and typically moves a centre by 0.1 eV, or by 0.3 for an early metal's d and 0.7 for a metal's p."}, "notes": ["Our DFT code projects the states on free atoms' orbitals, made orthogonal by Löwdin's method, and our own script averages over energy, so counts and shares are approximate.", "A shell's centre is the mean energy of the middle 80% of its filled states, over all its element's atoms, and its marks are the means around their 10% and 90% points. Its count includes its share of the bonds, so a formally empty shell has one too.", "Energies are from the valence-band top, and states are counted down to −12 eV, or −17 for Ba 5p, Y 4d and S 3p. A shell may have gaps between its marks, so its centre is a mean and needn't be a level. Weight in a distant band can pull a mark far out, and the centre too.", "The shares of the highest filled and the lowest empty state are means over any states that are degenerate with them. Those within 0.3 eV can differ, since a flatter band nearby can outweigh that state.", "The rest of the states lies in shells that aren't named, such as most elements' outer s, or in no orbital, as between the atoms. Most metals' empty p shells aren't projected on, so their neighbours' counts and shares take in part of that weight.", "The empty d shell of Ba is projected on for the shares, and not for the counts.", "The d shells of Ba and Y are wide enough to take in part of the neighbours' states, so their weight in the filled states can be too high.", "These states are calculated without spin–orbit coupling, which would split Ba 5p.", "The remaining notes are on the crystal's structure and ground state.", "r²SCAN+rVV10 puts Cu's and Ag's filled d levels too high, so such a compound's gap is typically 0.6 to 1.1 eV too narrow, and can close."], "caution": "The crystal's structure or ground state is in some doubt; see the notes after the results.", "structure": {"cell": {"a": 17.456, "b": 4.042, "c": 8.522, "beta": 103.05}, "sites": [["Ag", "4i", 0.0185, 0, 0.71], ["Ba", "4i", 0.3648, 0, 0.93], ["Y", "4i", 0.3363, 0, 0.4186], ["S", "2a", 0, 0, 0], ["S", "2d", 0, 0.5, 0.5], ["S", "4i", 0.1737, 0, 0.3681], ["S", "4i", 0.1765, 0, 0.8041]], "relaxed_in": "r²SCAN+rVV10", "starting_structure": "a calculated one from the Open Quantum Materials Database"}, "values": {"filled_shells": {"Ag 4d": {"electrons_per_atom": 9.9, "centre_eV": -3.33, "lower_mark_eV": -4.4, "upper_mark_eV": -1.5}, "Ba 5p": {"electrons_per_atom": 6.0, "centre_eV": -12.44, "lower_mark_eV": -13.4, "upper_mark_eV": -11.2}, "Y 4d": {"electrons_per_atom": 1.8, "centre_eV": null, "lower_mark_eV": null, "upper_mark_eV": -1.8}, "S 3p": {"electrons_per_atom": 5.0, "centre_eV": -2.52, "lower_mark_eV": -4.3, "upper_mark_eV": -1.0}}, "shares_within_0.3_eV_of_the_valence_band_top_percent": {"S 3p": 63, "Ag 4d": 29, "Y 4d": 4, "Ba 5d": 2, "the rest": 3}, "shares_within_0.3_eV_of_the_conduction_band_bottom_percent": {"Y 4d": 43, "Ba 5d": 41, "S 3p": 6, "Ag 4d": 1, "the rest": 10}, "shares_of_the_highest_filled_state_percent": {"S 3p": 64, "Ag 4d": 29, "Y 4d": 3, "Ba 5d": 2, "the rest": 1}, "shares_of_the_lowest_empty_state_percent": {"Ba 5d": 45, "Y 4d": 44, "S 3p": 3, "Ag 4d": 1, "the rest": 7}}, "ground_state": {"method": "r²SCAN+rVV10", "program": "our DFT code", "energy_above_hull_meV_per_atom": 17, "magnetic_order": "none"}, "notes_on_the_results": {"notes": ["Part of Y 4d lies far down, among the s bands, which pull its lower mark down to −12.3 eV, and can pull its centre too, which comes out at −3.96 eV, so neither is given as a value.", "The highest energy at which Ba 5p holds most of the states is −12.18 eV, with no empty range between that and the next filled states.", "The remaining notes are on the crystal's structure and ground state.", "The crystal lies 17 meV per atom above another structure of this formula, one from OQMD in space group Cmcm."]}, "run_times": {"this_property": ["Our DFT code, r²SCAN+rVV10 single point with density of states, 2 runs (12 atoms, 147 k-points, 1,372-point k-mesh for the density of states): 53 to 58 s each on 16 vCPUs (AMD EPYC).", "Of these, the runs added for the analysis of the shells (methods run: r²SCAN+rVV10) used 15 vCPU-minutes.", "Of these, the runs added for the analysis of the band edges (methods run: r²SCAN+rVV10) used 14 vCPU-minutes.", "A calculation may also rest on runs that weren't added for it."]}}